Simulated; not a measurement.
{"formula": "K3Dy3PaS8", "space_group": "R-3m", "property": "magnetic ground state among collinear orders", "method": {"name": "r²SCAN+rVV10", "program": "our DFT code", "known_error": "On compounds of Ce, Yb and the actinides in our tests, it told rightly whether a magnet has a net moment or is an antiferromagnet in 29 of 41, and gave moments to 30 of 43 that have no magnetic order. Its competing phases and elements may have used any of our builds. Put on one zero, their energies agreed within 0.13 meV per atom in nine of ten, but about one magnetic run in fifty ended in another state."}, "notes": ["The moments are spins alone, and a site's is that within a sphere whose radius is about 0.4 of its atom's shortest bond.", "The values with spin–orbit coupling rest on a further run, with no atom moved and the spins started along c. All the others leave it out. That run, and the one without it on the same k-points, are VASP's in r²SCAN, since our DFT code can't add it with our PAW files that hold 4f electrons in the core. VASP's hold them there too.", "Few compounds of Pa have been made, so a missing competing phase is likelier than usual.", "Dy is calculated as trivalent, with its 4f electrons held in the core, so their moment and levels are left out. Its PAW file is pslibrary's, regenerated with an added f projector that was set by agreement with VASP.", "A partly filled 5f shell has several states in r²SCAN, and a calculation can end in one that is up to 0.1 eV per atom above the lowest, with another gap and another ranking of the magnetic orders.", "The moments on protactinium are the spins alone, without the orbital moment, which opposes the spin and is usually as large or larger. The real moments on protactinium, and their order, may be quite different, or they may vanish.", "r²SCAN puts the filled 5f levels of protactinium too high and the empty ones too low, so the real gap may be much wider than r²SCAN's.", "The ground state's values with spin–orbit coupling are our DFT code's without it, plus the changes that VASP finds in r²SCAN, since our DFT code can't add it with our PAW files that hold 4f electrons in the core."], "caution": "Some of these results are doubtful; see the notes after them.", "structure": {"cell": {"a": 8.027, "c": 22.032}, "sites": [["K", "9d", 0.5, 0, 0.5], ["Dy", "9e", 0.5, 0, 0], ["Pa", "3a", 0, 0, 0], ["S", "6c", 0, 0, 0.266], ["S", "18h", 0.1662, 0.8338, 0.0668]], "relaxed_in": "r²SCAN+rVV10", "starting_structure": "a calculated one from the Alexandria database"}, "values": {"magnetic_order_without_4f_moments": "antiferromagnetic", "kind_of_order_is_decided_in_this_method": false, "net_moment_without_4f_moments_μB_per_formula_unit": 0.0, "site_moments_without_4f_moments_μB": {"Pa": [0.9, -0.9]}, "with_spin_orbit": {"sizes_of_spin_moments_without_4f_moments_μB": {"Pa": 0.87}}, "without_it_on_the_same_k_points": {"sizes_of_spin_moments_without_4f_moments_μB": {"Pa": 0.91}}, "list_of_orders": [{"order": "the ground state's order (spins opposed in 2/3 of the Pa–Pa pairs at 8.03 Å and 1/3 at 8.68 Å)", "energy_meV_per_magnetic_atom": -0.3}, {"order": "spins opposed in 2/3 of the Pa–Pa pairs at 8.03 Å and 2/3 at 8.68 Å", "energy_meV_per_magnetic_atom": -0.3}, {"order": "parallel spins", "energy_meV_per_magnetic_atom": 0}, {"order": "spins opposed in none of the Pa–Pa pairs at 8.03 Å and all at 8.68 Å", "energy_meV_per_magnetic_atom": 0.0}]}, "ground_state": {"method": "r²SCAN+rVV10", "program": "our DFT code", "energy_above_hull_meV_per_atom": 21}, "notes_on_the_results": {"notes": ["By their coarse meshes of k-points, the list's energies can be several meV off.", "The magnetic order is undecided, since the lowest states are too close to rank with confidence. One of them has a net moment of 1.0 μB per formula unit, and the values are for another. Spins are opposed in 2/3 of the Pa–Pa pairs at 8.03 Å and in 1/3 at 8.68 Å. The spins form alternating (101) layers, 6.6 Å apart. With its spins parallel, the net moment is 1.00 μB per formula unit, which counts the spin outside the spheres too. The spins lie 8.0 Å or more apart and hardly couple, so they would be paramagnetic at all but the lowest temperatures.", "This is the lowest state found from five collinear starts. The list's distances and energies, per Pa, are from rougher runs with fewer k-points, on the structure relaxed from parallel spins. With the full k-points, and relaxed only where that promised a gain, this state lies 0.3 meV per Pa below parallel spins. Relaxing this order promised next to no gain, so its structure is the one to which the parallel start relaxed. The gap depends on the order: in r²SCAN+rVV10 and on the same k-points, another state, with a net moment of 1.0 μB per formula unit, has a gap that is 0.06 eV narrower. The list leaves out the state without moments, which lies at +453.", "The ground state's band edges weren't searched for again with spin–orbit coupling, so its gap with that may be too wide."]}}